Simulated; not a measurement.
{"formula": "RbB3O5", "space_group": "P2_12_12_1", "property": "refractive index and optical absorption", "method": {"name": "r²SCAN by independent particles, moved to HSE06's gap, without excitons, local fields, phonons or spin–orbit coupling", "program": "dft", "known_error": "In our tests on 54 crystals with direct gaps over 1.2 eV, it missed the refractive index measured below the gap by 3% on average, while Abbe numbers were about a quarter too high, and absorption near the edge was often only half the measured."}, "notes": ["The onsets share the error of HSE06's gap. In our tests on 19 crystals other than halides to which it gave over 6 eV, HSE06 missed the measured gap, mostly an edge of absorption, by 0.65 eV on average, and was usually too narrow.", "The remaining notes are on the crystal's structure and ground state.", "The gap in r²SCAN is typically 20 to 30% too narrow, by our tests."], "structure": {"cell": {"a": 5.387, "b": 8.212, "c": 10.167}, "sites": [["Rb", "4a", 0.005, 0.2047, 0.133], ["B", "4a", 0.0396, 0.9421, 0.8144], ["B", "4a", 0.0943, 0.1554, 0.6486], ["B", "4a", 0.2037, 0.6139, 0.0361], ["O", "4a", 0.0579, 0.5523, 0.9394], ["O", "4a", 0.0619, 0.7811, 0.79], ["O", "4a", 0.1408, 0.4993, 0.5989], ["O", "4a", 0.1975, 0.771, 0.0775], ["O", "4a", 0.1946, 0.0491, 0.752]], "relaxed_in": "r²SCAN", "starting_structure": "a calculated one from the Materials Project"}, "values": {"refractive_index_at_long_wavelengths": 1.54, "electronic_permittivity": 2.38, "refractive_index_at_589_nm": 1.55, "refractive_index_at_589_nm_by_polarisation": {"along a": 1.54, "along b": 1.58, "along c": 1.54}, "birefringence_at_long_wavelengths": 0.04, "birefringence_at_589_nm": 0.041, "abbe_number": 84, "onset_of_direct_absorption_at_1_per_μm_eV": 7.89, "onset_above_band_gap_eV": 0.55, "onset_of_direct_absorption_at_10_per_μm_eV": 8.76, "direct_absorption_at_589_nm_per_μm": 0, "efficiency_of_an_ideal_solar_cell_0.5_μm_thick_by_direct_absorption_percent": 0.0}, "ground_state": {"method": "r²SCAN", "program": "dft", "energy_above_hull_meV_per_atom": 0, "magnetic_order": "none"}, "notes_on_the_results": {"notes": ["Every transition is moved up by 1.11 eV, which makes the least direct gap 7.35 eV, as in HSE06. That is also its band gap, to within 0.02 eV.", "The transition across r²SCAN's least direct gap, at Γ, is forbidden or nearly so: its Kane energy 2|p|²/m is under 0.01 eV. The first transition at that point whose mean Kane energy is 1 eV or more lies 1.13 eV higher.", "Direct absorption that is under 1 per μm, but can still matter in a thick piece, begins at the least direct gap of 7.35 eV.", "Some polarisation reaches 1 per μm at 7.84 eV, and at 7.99 eV all of them do, a spread of 0.15 eV. By axis, it is first reached at 7.99 eV along a, 7.90 eV along b and 7.84 eV along c.", "Up to 14 eV, the mean ε₂, smoothed by 0.1 eV, has a peak of 2.3 at 10.5 eV."]}, "run_times": {"this_property": ["HSE06 single point with band energies (36 atoms, 18 k-points, bands at 7 k-points): 35 s on 16 vCPUs (AMD EPYC).", "r²SCAN single point with independent-particle optics (36 atoms, 54 k-points, 203 bands, k·p interpolation between the k-points): 40 s on 16 vCPUs (AMD EPYC).", "r²SCAN single point with independent-particle optics (36 atoms, 54 k-points, 1 k-point for the optics, 70 empty bands): 20 s on 16 vCPUs (AMD EPYC).", "Together these used 25 vCPU-minutes."]}}